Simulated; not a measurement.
{"formula": "Ti4VN4", "space_group": "I4/m", "property": "plasma frequency and Fermi velocity", "method": {"name": "r²SCAN", "program": "The DFT code and BoltzTraP2 26.3.1", "known_error": "In our tests on 28 metals, its plasma frequencies missed the measured ones by 13% in the median and were mostly too high, most of all in the magnets Fe and FeSn, at 1.7 and 2.6 times the measured."}, "notes": ["BoltzTraP2 interpolated the bands from 791 irreducible k-points. The sums over the Fermi surface are at 300 K, without spin–orbit coupling. The plasma frequency is Drude's, unscreened. All electrons are taken to have one mean free path λ, which isn't calculated. Correlations that make electrons heavier are left out.", "These are the figures of the magnetic order that is given, and can change much with that order.", "The remaining notes are on the crystal's structure and ground state.", "r²SCAN can give a metal moments that are too large, or that the real one lacks, and can choose the wrong order."], "structure": {"cell": {"a": 6.623, "c": 4.227}, "sites": [["Ti", "8h", 0.1902, 0.3905, 0], ["V", "2a", 0, 0, 0], ["N", "8h", 0.1007, 0.7, 0]], "relaxed_in": "r²SCAN", "starting_structure": "a calculated one from the Alexandria database"}, "values": {"plasma_frequency_eV": 3.51, "rms_fermi_velocity_1e5_m_per_s": 3.71, "resistivity_times_mean_free_path_1e-16_ohm_m2": 15.9, "lowest_plasma_frequency_eV": 3.5, "highest_plasma_frequency_eV": 3.51, "resistivity_times_mean_free_path_along_best_axis_1e-16_ohm_m2": 15.7, "resistivity_times_mean_free_path_along_worst_axis_1e-16_ohm_m2": 16.0, "spin_polarisation_of_current_percent": -18}, "ground_state": {"method": "r²SCAN", "program": "dft", "energy_above_hull_meV_per_atom": 25, "magnetic_order": "ferromagnetic"}, "notes_on_the_results": {"notes": ["The plasma frequency is 3.51 eV in the ab plane and 3.50 along c, with a root mean square of 3.51.", "The resistivity times λ is 16.0 × 10⁻¹⁶ Ω m² in the ab plane and 15.7 along c, with a harmonic mean of 15.9.", "The mean plasma frequency is 2.25 eV for the majority spin and 2.69 eV for the minority spin, which add in squares. In these sums the two spins have 0.11 and 0.24 states per eV and atom, with root-mean-square velocities of 4.22 and 3.45 × 10⁵ m/s. With one relaxation time, the current's spin polarisation is 18%, in favour of the minority spin."]}, "run_times": {"this_property": ["r²SCAN single point with band energies, 5 runs (9 atoms, 1,440 k-points, spin-polarised): from 12 s (bands at 112 k-points) to 33 s (bands at 320 k-points) on 16 vCPUs (AMD EPYC), summing to 1.8 min.", "BoltzTraP2, band interpolation and Boltzmann transport, 3 runs (9 atoms): from 7 s (10 bands, 112 irreducible k-points) to 10 s (11 bands, 791 irreducible k-points) on 4 vCPUs (AMD EPYC), summing to 26 s.", "Together these used 30 vCPU-minutes."]}}